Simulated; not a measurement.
{"material": "amorphous SiO₂/largely crystalline HfO₂ with an oxide layer of 75% Sr and 25% Ba", "family": "dipole layers between amorphous silica and largely crystalline hafnia", "design": {"dopant": "Ba", "codopant": "Sr", "share": 75}, "added_cations_1e14_per_cm2": {"Ba": 1.81, "Sr": 5.44}, "method": "Learned potentials made this structure. NEP89 quenched the two films, and PET-MAD relaxed them, and then, with every mass set to 25 u, melted the middle of the stack at 5000 K, held it at 3200 K for 4.5 ps, cooled it to 1400 K in 9 ps and then to 100 K, and relaxed it. r²SCAN at 500 eV (PAW, Γ point, dipole correction) then relaxed it for up to 12 steps, towards 0.12 eV/Å. Atoms tagged 0 stayed where the potentials put them, and those tagged 2 moved as one body. The undoped stacks' and crystalline oxides' values were calculated beforehand in the DFT code, with the same PAW files. A threshold shift is the vacuum step of a blank, which is the same stack with a layer of HfO₂, less this stack's.", "check_against_measurements": "This method missed its check: for six elements, differences between mean shifts were 0.32 V off, where 0.25 was allowed and predicting no change gives 0.44. That supports a large change's direction, and not its size. The other quantities are unchecked. No measured shift was compared for Ba. Measured with Sr alone, in other stacks: the most negative of five caps of unknown dose (Kirsch et al., Applied Physics Letters, 2008), whose shifts were 0.25 to 0.6 V in size (Sivasubramani et al., VLSI Symposium 2007).", "limits": "There is no silicon channel, gate metal or fixed charge, and the layer was put at the interface by hand. The potentials have no explicit long-range electrostatics. PET-MAD's energies favour large dipoles more than r²SCAN's do, so it probably exaggerates differences between layers. The slab's free faces can set its gap. The melt's height is fixed by an assumed volume for each oxide, which the added thickness mostly repeats.", "note": "This is one small glass. Its step scatters from glass to glass by 0.6 to 1.2 V, depending on the layer, so only the mean of many is a prediction. A state's shares are as the DFT code divides it among the atoms, and another division would give other shares.", "zero_of_the_shifts": "The blank only adds HfO₂ to HfO₂, which should shift nothing, yet its vacuum step lies 0.26 ± 0.05 V from that of the stack with no layer, for an unknown cause. So the zero of these shifts is unsure by about that much, and those from the blank were mostly more negative than the measured ones.", "threshold_shift_of_all_cells_V": {"mean": -1.08, "standard_error": 0.088, "cells": 127, "mean_from_the_stack_with_no_layer": -0.823}, "r2SCAN": {"vacuum_step_hafnia_less_silica_eV": -1.026, "slab_gap_eV": 3.781, "highest_filled_state_shares": {"O": 0.95, "Si": 0.04, "Hf": 0.0, "Ba": 0.0, "Sr": 0.02}, "lowest_empty_state_shares": {"O": 0.4, "Si": 0.0, "Hf": 0.6, "Ba": 0.0, "Sr": 0.0}, "threshold_shift_V": 0.075, "largest_force_left_eV_per_angstrom": 0.156, "dopants": {"Ba": {"effective_coordination_number": 5.48, "oxygen_bond_angstrom": 2.685, "share_of_its_oxygens_on_Si": 0.36, "share_of_its_oxygens_on_Hf": 0.73}, "Sr": {"effective_coordination_number": 5.78, "oxygen_bond_angstrom": 2.544, "share_of_its_oxygens_on_Si": 0.68, "share_of_its_oxygens_on_Hf": 0.32}}, "Si_O_Si_bridges": 43, "oxygens_on_one_Si": 10, "O_O_bonds": 0}, "structure_from_the_learned_potentials": {"cell_angstrom": [10.5, 10.5, 29.0], "elements": "O O O O Si O O Si O O O Si O O Si O O Si O O O O O O O O O O Si O Si O Si O O Si O Si O O O O Si O Si O O Si O O Si Si Si O O Si O O O O O Si Si O Si Si O Si Si Si O O O O O O O O O O Hf Hf Hf Hf Hf O Hf O O Hf Hf O O O O O O O O Hf O O O Hf Hf O Hf O O Hf Hf O Hf O O Hf O O O O O O Hf O O Hf Hf Hf O O Hf Hf Hf O Hf O O O O O O O O O Ba Sr O O Sr Ba Sr O Sr O O O O Sr O Sr", "tags": "0100001010110000100011001011011001110111011010101010100011111110001101102121212122212111221212222211221212211112222121111221121121112222111112211111111111111111", "positions_angstrom": [[1.927, 1.31, 7.587], [9.803, 6.308, 11.797], [3.949, 4.829, 5.816], [0.362, 1.265, 5.466], [1.901, 1.433, 5.954], [4.692, 8.739, 5.332], [7.879, 8.754, 9.929], [2.369, 4.428, 5.946], [1.031, 0.995, 12.044], [0.579, 6.617, 7.39], [7.175, 2.235, 11.644], [4.747, 9.604, 11.506], [9.398, 4.539, 7.167], [5.057, 4.369, 8.017], [8.849, 8.543, 6.012], [2.846, 0.21, 5.44], [10.136, 9.216, 11.898], [0.757, 1.27, 8.704], [10.086, 7.746, 5.291], [2.122, 8.178, 5.811], [9.229, 1.107, 11.034], [9.138, 3.803, 11.058], [7.41, 8.107, 5.379], [7.438, 3.297, 8.392], [5.471, 1.666, 8.511], [5.612, 6.641, 6.626], [4.766, 7.795, 9.184], [4.42, 5.915, 12.394], [5.364, 5.053, 6.586], [1.418, 3.589, 12.264], [6.194, 3.535, 11.835], [6.166, 9.104, 7.45], [8.04, 3.655, 6.915], [3.296, 1.944, 11.319], [0.205, 5.048, 9.502], [8.87, 7.792, 9.185], [9.86, 1.13, 7.899], [0.01, 0.1, 11.159], [5.064, 3.001, 12.932], [1.093, 2.422, 9.8], [2.357, 2.89, 5.393], [10.411, 7.791, 9.82], [4.89, 7.176, 13.221], [6.804, 4.389, 6.105], [1.716, 2.366, 11.33], [1.598, 4.3, 7.402], [1.549, 9.442, 14.187], [5.981, 8.136, 6.142], [5.161, 0.393, 12.425], [1.528, 5.65, 5.191], [4.136, 1.629, 12.682], [9.491, 1.085, 6.312], [5.801, 3.153, 8.802], [8.904, 10.156, 5.86], [3.611, 9.394, 7.638], [0.962, 7.053, 5.873], [6.967, 4.802, 12.354], [9.208, 2.439, 13.442], [8.418, 6.171, 9.575], [0.632, 10.437, 9.667], [5.59, 3.748, 10.335], [0.113, 7.704, 11.437], [2.395, 8.683, 13.084], [8.875, 8.168, 7.586], [4.966, 9.235, 8.529], [0.256, 5.11, 7.905], [3.151, 9.423, 11.816], [9.473, 5.281, 10.537], [3.306, 9.262, 6.039], [8.777, 2.453, 11.921], [5.163, 10.083, 9.981], [8.444, 2.309, 6.092], [2.576, 6.684, 23.746], [2.56, 0.758, 19.982], [2.572, 1.435, 23.749], [4.659, 0.367, 17.956], [6.074, 9.124, 23.805], [9.482, 2.903, 19.826], [4.321, 1.474, 21.795], [3.578, 7.898, 13.913], [9.575, 5.313, 22.275], [4.324, 2.728, 23.379], [0.825, 7.976, 23.377], [9.594, 4.411, 18.237], [7.823, 7.977, 23.376], [9.59, 5.871, 19.992], [1.036, 6.877, 19.659], [9.524, 0.324, 20.087], [7.823, 1.477, 21.794], [0.824, 2.726, 23.378], [0.65, 1.67, 19.621], [2.575, 9.125, 23.809], [7.986, 8.388, 18.459], [0.826, 4.198, 21.989], [0.82, 1.476, 21.793], [2.574, 3.876, 23.806], [9.573, 6.681, 23.747], [7.821, 6.726, 21.792], [4.083, 3.069, 18.336], [4.805, 6.439, 16.288], [6.072, 6.683, 23.747], [9.574, 3.872, 23.8], [2.744, 8.084, 19.584], [2.576, 0.063, 22.28], [9.509, 9.779, 17.925], [6.074, 1.434, 23.749], [6.074, 5.313, 22.276], [7.693, 5.612, 18.148], [0.322, 8.378, 18.559], [7.691, 6.849, 19.688], [4.444, 1.543, 19.623], [7.824, 9.45, 21.989], [6.074, 0.063, 22.279], [9.575, 9.121, 23.8], [6.075, 3.875, 23.804], [7.857, 1.721, 19.592], [4.322, 6.724, 21.79], [4.355, 5.598, 18.18], [5.956, 8.063, 19.946], [2.62, 5.56, 20.184], [6.08, 5.506, 20.134], [4.324, 4.198, 21.99], [4.324, 7.975, 23.377], [6.063, 0.24, 20.144], [0.557, 0.657, 17.906], [7.824, 2.728, 23.378], [6.184, 9.477, 18.492], [6.106, 4.239, 18.415], [4.324, 9.448, 21.99], [1.068, 3.336, 18.56], [2.534, 4.401, 17.599], [4.281, 6.878, 19.727], [9.576, 0.063, 22.277], [0.828, 9.449, 21.99], [2.574, 5.312, 22.277], [7.824, 4.199, 21.988], [7.802, 3.125, 17.982], [3.288, 1.534, 14.027], [6.107, 2.775, 19.868], [0.964, 5.783, 18.001], [2.491, 3.321, 16.009], [9.574, 1.431, 23.75], [0.823, 6.724, 21.792], [1.48, 7.517, 12.299], [7.825, 4.437, 14.752], [5.946, 6.346, 10.387], [5.527, 8.293, 12.146], [4.967, 8.109, 17.457], [7.443, 0.541, 9.361], [0.376, 7.19, 15.741], [0.771, 1.241, 14.55], [9.757, 9.379, 16.098], [2.496, 9.65, 17.873], [7.665, 0.38, 18.035], [2.948, 5.989, 15.986], [5.789, 6.815, 14.542], [9.739, 4.697, 16.337], [2.929, 4.548, 13.722], [5.67, 4.503, 16.351], [4.541, 2.127, 16.023]]}, "structure_after_r2SCAN": {"cell_angstrom": [10.5, 10.5, 29.0], "elements": "O O O O Si O O Si O O O Si O O Si O O Si O O O O O O O O O O Si O Si O Si O O Si O Si O O O O Si O Si O O Si O O Si Si Si O O Si O O O O O Si Si O Si Si O Si Si Si O O O O O O O O O O Hf Hf Hf Hf Hf O Hf O O Hf Hf O O O O O O O O Hf O O O Hf Hf O Hf O O Hf Hf O Hf O O Hf O O O O O O Hf O O Hf Hf Hf O O Hf Hf Hf O Hf O O O O O O O O O Ba Sr O O Sr Ba Sr O Sr O O O O Sr O Sr", "tags": "0100001010110000100011001011011001110111011010101010100011111110001101102121212122212111221212222211221212211112222121111221121121112222111112211111111111111111", "positions_angstrom": [[1.927, 1.31, 7.587], [9.957, 6.335, 11.786], [3.949, 4.829, 5.816], [0.362, 1.265, 5.466], [1.901, 1.433, 5.954], [4.692, 8.739, 5.332], [8.118, 8.95, 9.938], [2.369, 4.428, 5.946], [1.031, 1.023, 12.066], [0.579, 6.617, 7.39], [7.165, 2.242, 11.546], [4.808, 9.755, 11.323], [9.398, 4.539, 7.167], [5.057, 4.369, 8.017], [8.849, 8.543, 6.012], [2.846, 0.21, 5.44], [10.224, 9.213, 11.938], [0.757, 1.27, 8.704], [10.086, 7.746, 5.291], [2.122, 8.178, 5.811], [9.235, 1.146, 11.076], [9.112, 3.857, 10.945], [7.41, 8.107, 5.379], [7.438, 3.297, 8.392], [5.529, 1.626, 8.113], [5.612, 6.641, 6.626], [4.748, 7.864, 9.278], [4.504, 6.163, 12.074], [5.364, 5.053, 6.586], [1.344, 3.6, 12.241], [6.123, 3.488, 11.69], [6.166, 9.104, 7.45], [8.04, 3.655, 6.915], [3.255, 2.004, 11.286], [0.242, 5.089, 9.498], [8.983, 7.89, 9.196], [9.86, 1.13, 7.899], [0.003, 0.131, 11.194], [5.044, 3.056, 12.871], [1.063, 2.444, 9.781], [2.357, 2.89, 5.393], [10.544, 7.823, 9.801], [5.208, 7.375, 12.807], [6.804, 4.389, 6.105], [1.677, 2.378, 11.314], [1.598, 4.3, 7.402], [1.849, 9.484, 14.217], [5.981, 8.136, 6.142], [5.151, 0.504, 12.303], [1.528, 5.65, 5.191], [4.09, 1.687, 12.652], [9.491, 1.085, 6.312], [5.77, 3.05, 8.666], [8.904, 10.156, 5.86], [3.611, 9.394, 7.638], [0.962, 7.053, 5.873], [6.866, 4.841, 11.992], [9.104, 2.721, 13.376], [8.474, 6.296, 9.601], [0.626, 10.459, 9.694], [5.428, 3.482, 10.217], [0.241, 7.749, 11.407], [2.599, 8.806, 13.008], [8.875, 8.168, 7.586], [4.966, 9.235, 8.529], [0.256, 5.11, 7.905], [3.217, 9.486, 11.651], [9.506, 5.342, 10.518], [3.306, 9.262, 6.039], [8.74, 2.542, 11.86], [5.175, 10.264, 9.815], [8.444, 2.309, 6.092], [2.523, 7.631, 23.023], [2.502, 1.623, 19.364], [2.519, 2.382, 23.026], [4.565, 1.18, 17.267], [6.021, 10.071, 23.082], [9.432, 3.728, 19.107], [4.268, 2.421, 21.072], [3.96, 8.117, 13.666], [9.522, 6.26, 21.551], [4.272, 3.674, 22.656], [0.772, 8.923, 22.653], [9.601, 5.228, 17.643], [7.77, 8.924, 22.653], [9.53, 6.774, 19.313], [0.982, 7.805, 18.918], [9.486, 1.179, 19.332], [7.77, 2.424, 21.071], [0.772, 3.673, 22.654], [0.637, 2.467, 18.895], [2.522, 10.072, 23.085], [7.951, 9.25, 17.686], [0.773, 5.145, 21.265], [0.767, 2.422, 21.07], [2.522, 4.822, 23.083], [9.52, 7.628, 23.024], [7.769, 7.673, 21.069], [3.979, 3.931, 17.739], [4.718, 7.201, 15.602], [6.02, 7.63, 23.023], [9.522, 4.819, 23.077], [2.685, 8.978, 18.637], [2.524, 1.01, 21.556], [9.469, 10.685, 17.177], [6.021, 2.381, 23.026], [6.021, 6.26, 21.552], [7.663, 6.452, 17.432], [0.208, 9.178, 17.688], [7.646, 7.729, 18.94], [4.358, 2.364, 18.93], [7.771, 10.396, 21.266], [6.021, 1.01, 21.556], [9.522, 10.068, 23.077], [6.022, 4.822, 23.08], [7.774, 2.576, 18.861], [4.269, 7.671, 21.066], [4.315, 6.485, 17.51], [5.9, 8.958, 19.171], [2.563, 6.513, 19.474], [6.035, 6.424, 19.432], [4.271, 5.144, 21.266], [4.271, 8.922, 22.653], [6.038, 1.112, 19.408], [0.593, 1.497, 17.137], [7.772, 3.674, 22.654], [6.136, 10.339, 17.721], [6.027, 5.097, 17.785], [4.271, 10.394, 21.267], [1.031, 4.166, 17.924], [2.475, 5.207, 16.925], [4.206, 7.803, 19.008], [9.523, 1.01, 21.554], [0.775, 10.396, 21.267], [2.522, 6.259, 21.553], [7.771, 5.146, 21.264], [7.701, 3.964, 17.286], [3.282, 1.5, 14.003], [6.033, 3.628, 19.189], [0.855, 6.595, 17.367], [2.413, 4.008, 15.391], [9.522, 2.378, 23.026], [0.77, 7.671, 21.069], [1.621, 7.591, 12.304], [7.766, 4.867, 14.454], [5.878, 6.103, 10.007], [5.758, 8.515, 11.788], [4.966, 8.956, 16.61], [7.498, 0.606, 9.305], [-0.061, 7.963, 15.198], [0.667, 2.024, 14.476], [9.714, 10.43, 15.327], [2.548, 10.298, 16.607], [7.608, 1.249, 17.283], [2.81, 6.672, 15.423], [6.173, 7.136, 14.072], [9.809, 5.285, 15.725], [2.532, 5.308, 13.258], [5.502, 5.216, 15.779], [4.547, 2.923, 15.469]]}, "run_times": ["melt and quench of 2 cells with the learned potential PET-MAD, 64 runs (160 atoms): 2,636 to 7,212 s each on 4 vCPUs (AMD EPYC, Intel Xeon).", "r²SCAN relaxation, 127 runs (160 atoms): 93 to 1,221 s each on 16 vCPUs (AMD EPYC, Intel Xeon).", "HSE06 single point, 4 runs (160 atoms): 686 to 1,504 s each on 16 vCPUs (AMD EPYC, Intel Xeon)."]}